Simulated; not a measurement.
{"formula": "ScIn2VO6", "space_group": "R3", "property": "relaxed structure and formation energy", "method": {"name": "r²SCAN+U (U = 1 eV on V)", "program": "our DFT code", "known_error": "On oxides and halides with a U in our tests, it missed measured formation enthalpies by 0.03 eV per atom and volumes by 1% on average. Its competing phases and elements may have used any of our builds. Put on one zero, their energies agreed within 0.13 meV per atom in nine of ten, but about one magnetic run in fifty ended in another state."}, "notes": ["A learned potential took the relaxation's first steps, and DFT finished it. No distortion of lower symmetry was looked for, except any that an order of spins or orbitals brings, so the crystal may be unstable against one.", "The hull is built from a list of measured and predicted phases of these elements, in the same method. Most of those were relaxed by a learned potential and then loosely by DFT, which in a few left the potential's cell as it was.", "The energies of the metals with a U, and of O₂, F₂ and Cl₂, each have a shift that is fitted to measured formation enthalpies.", "A label such as In1 counts that element's sites, in the structure's order.", "Our list of phases has no other structure of this formula, so none was compared.", "Its gap is called direct or indirect in the zone of the magnetic cell, which is twice as large as the crystal's primitive cell and folds its bands.", "In our tests on oxides, the gap in r²SCAN with a U missed measured ones by 0.5 eV on average, and was about as often too wide as too narrow.", "r²SCAN+U can choose the wrong magnetic order, or give one to a crystal that really has none."], "caution": "Some of these results are doubtful; see the notes after them.", "values": {"formation_energy_eV_per_atom": -2.531, "energy_above_hull_meV_per_atom": 54, "band_gap_eV": 1.41, "gap_is_direct": false, "least_direct_gap_eV": 1.52, "density_g_per_cm3": 5.93, "volume_Å3_per_atom": 11.8, "magnetic_order": "antiferromagnetic", "kind_of_order_is_decided_in_this_method": true, "net_moment_μB_per_formula_unit": 0.0, "dimensions_of_bonding": 3, "is_polar": true, "nearest_neighbours_Å": {"V–O": 2.01, "Sc–O": 2.05, "In–O": 2.12}, "neighbours": {"Sc": "6 O (3 at 2.05 and 3 at 2.20 Å) [ScO₆ octahedron, angles 80 to 101°]", "In1": "6 O (3 at 2.12 and 3 at 2.26 Å) [InO₆ octahedron, angles 77 to 108°]", "In2": "6 O (3 at 2.12 and 3 at 2.29 Å) [InO₆ octahedron, angles 73 to 108°]", "V": "6 O (3 at 2.01 and 3 at 2.09 Å) [VO₆ octahedron, angles 82 to 99°]", "O1": "1 V at 2.01 Å, 2 In at 2.12 and 2.26 Å and 1 Sc at 2.20 Å", "O2": "1 Sc at 2.05 Å, 1 V at 2.09 Å and 2 In at 2.12 and 2.29 Å"}, "shortest_distances_of_other_pairs_Å": {"In–V": 3.03, "Sc–In": 3.04, "Sc–V": 3.86, "In–In": 3.86}, "lowest_mixture_of_other_formulas": [{"formula": "In2O3", "space_group": "Ia-3", "share_of_atoms": 0.5, "formation_energy_eV_per_atom": -1.94, "structure_is_from": "the Materials Project"}, {"formula": "Sc2O3", "space_group": "Ia-3", "share_of_atoms": 0.25, "formation_energy_eV_per_atom": -3.946, "structure_is_from": "the Materials Project"}, {"formula": "V2O3", "space_group": "C2/c", "share_of_atoms": 0.25, "formation_energy_eV_per_atom": -2.517, "structure_is_from": "the Materials Project"}], "energy_above_that_mixture_meV_per_atom": 54}, "structure": {"cell": {"a": 5.355, "c": 14.255}, "sites": [["Sc", "3a", 0, 0, 0], ["In", "3a", 0, 0, 0.2131], ["In", "3a", 0, 0, 0.7173], ["V", "3a", 0, 0, 0.5044], ["O", "9b", 0.015, 0.3774, 0.7698], ["O", "9b", 0.0203, 0.7165, 0.6004]], "relaxed_in": "r²SCAN+U (U = 1 eV on V)", "before_relaxation": {"source": "a calculated one from the Alexandria database", "space_group": "R3", "cell": {"a": 5.419, "c": 14.468}, "sites": [["Sc", "3a", 0, 0, 0], ["In", "3a", 0, 0, 0.2129], ["In", "3a", 0, 0, 0.7177], ["V", "3a", 0, 0, 0.505], ["O", "9b", 0.016, 0.3783, 0.7692], ["O", "9b", 0.0213, 0.7162, 0.6005]]}}, "repeats": [{"of": "relaxation and ground state", "report": ["VASP relaxed ScIn₂VO₆ again in r²SCAN+U, from our DFT code's structure and magnetic order, with VASP's own PAW files. Our DFT code's values are in brackets.", "It has space group R3, with a = 5.355 Å (5.355 Å), c = 14.257 Å (14.255 Å), and no atom shifted by more than 0.002 Å within the cell.", "Formation energy: −2.517 eV per atom (−2.531).", "Volume: 11.80 Å³ per atom (11.80).", "Gap: 1.28 eV (1.41).", "Largest site moment: 1.55 μB (1.55).", "VASP's U acts within its atomic spheres, on other orbitals than our DFT code's, so the codes differ more than they would without a U. VASP's fitted energies for V and O were matched to our DFT code's results, so the formation energies agree partly by construction.", "The repeat ended in the magnetic order that it was started in.", "VASP can't search for the lowest filling of the d orbitals, so it was started from the one that our DFT code found, and kept that. Started from free atoms instead, it finds the same filling."], "run_times": {"this_calculation": ["The learned potential PET-OMat, finite-difference Hessian to precondition DFT's relaxation (20 atoms): 14 s on 4 vCPUs (AMD EPYC)."]}}], "notes_on_the_results": {"notes": ["Through its 6 O, Sc shares a face with 1 In, edges with 3 In, and corners with 3 In and 6 V. Through its 6 O, In1 shares a face with 1 Sc, edges with 3 V, and corners with 3 Sc and 6 In (In–O–In 124 to 126°). Through its 6 O, In2 shares a face with 1 V, edges with 3 Sc, and corners with 6 In (In–O–In 124 to 126°) and 3 V. Through its 6 O, V shares a face with 1 In, edges with 3 In, and corners with 6 Sc and 3 In.", "The formation energy is relative to hcp Sc (ferromagnetic in r²SCAN, unlike the real metal; the moments lower that metal by about 40 meV per Sc atom), tetragonal In, V's fitted energy and O₂'s fitted energy.", "Occupations of the d shells' natural orbitals, out of 1 for each spin, with U = 1 eV on V: V, majority 0.99 × 2, 0.24 × 2, 0.12 and minority 0.21 × 2, 0.09, 0.07 × 2.", "The electrons with a U may settle in several states, and this is the lowest that a search found in this cell."]}, "run_times": {"relaxation_and_ground_state": ["The learned potential PET-OMat, first guess at the structure, which DFT may not use (10 atoms): 7 s on 4 vCPUs (AMD EPYC).", "Our DFT code, r²SCAN+U single point, 10 runs: from 7 s (10 atoms, 98 k-points, light settings) to 26 s (10 atoms, 7×7×7 k-mesh, spin-polarised) on 4 vCPUs (AMD EPYC), summing to 2.3 min.", "Our DFT code, r²SCAN+U single point, 4 runs (spin-polarised): from 10 s (10 atoms, 400 k-points) to 38 s (20 atoms, 200 k-points) on 16 vCPUs (AMD EPYC), summing to 79 s.", "Our DFT code, r²SCAN+U search for the lowest filling of the orbitals, 2 runs (spin-polarised, light settings): 16 s (20 atoms, 12 k-points) and 27 s (10 atoms, 25 k-points) on 4 vCPUs (AMD EPYC).", "Our DFT code, r²SCAN+U relaxation (10 atoms, 98 k-points, spin-polarised, 5 steps): 10 s on 16 vCPUs (AMD EPYC).", "Our DFT code, r²SCAN+U single point with band energies, 2 runs (20 atoms, 200 k-points, spin-polarised): 39 s (bands at 29 k-points) and 64 s (bands at 155 k-points) on 16 vCPUs (AMD EPYC).", "Together these used 64 vCPU-minutes."]}}